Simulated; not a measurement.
{"formula": "C11H19NO", "space_group": "P2_1", "property": "spin–orbit splittings at the band edges", "method": {"name": "r²SCAN with spin–orbit coupling", "program": "dft", "known_error": "In our tests on 11 semiconductors with no atom heavier than tellurium, r²SCAN's split-off energies were typically 5% under the measured ones (in Carrier and Wei, arXiv:cond-mat/0403409), while its gaps are usually too narrow, and its spin splittings have had only one test against measurement (Sakano et al., arXiv:1205.3005)."}, "notes": ["The bands, and so the gap, were made self-consistent with spin–orbit coupling, with no atom moved.", "Coordinates of k are in the reciprocal axes of the conventional cell.", "The remaining notes are on the crystal's structure and ground state.", "In a crystal of molecules, the gap in r²SCAN+rVV10 was typically 35 to 45% narrower than by G₀W₀ in our tests."], "values": {"r²SCAN_gap_without_the_coupling_eV": 4.51, "r²SCAN_gap_with_the_coupling_eV": 4.51, "valence_top_at": "near k = (0.5, 0.29, 0)", "conduction_bottom_at": "near k = (0.5, 0.42, −0.5)", "valence_spin_splitting_meV": 1, "conduction_spin_splitting_meV": 0}, "structure": {"cell": {"a": 7.522, "b": 5.453, "c": 11.987, "beta": 97.52}, "sites": [["C", "2a", -0.0086, 0.0057, 0.1619], ["C", "2a", 0.1778, 0.0608, 0.216], ["C", "2a", 0.1838, 0.9613, 0.6821], ["C", "2a", 0.1946, 0.6099, 0.5535], ["C", "2a", 0.2343, 1, 0.3229], ["C", "2a", 0.2473, 0.4578, 0.1282], ["C", "2a", 0.2797, 0.7528, 0.6338], ["C", "2a", 0.3007, 0.186, 0.1429], ["C", "2a", 0.42, 0.0404, 0.3822], ["C", "2a", 0.4757, 0.7258, 0.6787], ["C", "2a", 0.4967, 0.1594, 0.1956], ["H", "2a", -0.0097, 0.8599, 0.0991], ["H", "2a", 0.0692, 0.666, 0.8829], ["H", "2a", 0.0931, 0.4495, 0.7753], ["H", "2a", 0.039, 0.9493, 0.6584], ["H", "2a", 0.0532, 0.6373, 0.5248], ["H", "2a", 0.1038, 0.4674, 0.0985], ["H", "2a", 0.1412, 0.908, 0.3711], ["H", "2a", 0.2095, 0.9693, 0.7739], ["H", "2a", 0.2294, 0.1371, 0.6515], ["H", "2a", 0.2611, 0.4653, 0.5128], ["H", "2a", 0.2685, 0.5521, 0.2092], ["H", "2a", 0.2952, 0.9042, 0.0378], ["H", "2a", 0.3164, 0.5027, 0.9724], ["H", "2a", 0.4147, 0.0958, 0.4696], ["H", "2a", 0.4187, 0.7698, 0.8521], ["H", "2a", 0.4763, 0.5838, 0.0676], ["H", "2a", 0.4629, 0.4675, 0.8128], ["H", "2a", 0.4631, 0.4073, 0.3298], ["H", "2a", 0.4916, 0.8639, 0.3881], ["O", "2a", 0.2774, 0.086, 0.0317], ["N", "2a", 0.3406, 0.5906, 0.0475]], "relaxed_in": "r²SCAN+rVV10", "starting_structure": "a measured one from the Crystallography Open Database"}, "ground_state": {"method": "r²SCAN+rVV10", "program": "dft", "energy_above_hull_meV_per_atom": 124, "magnetic_order": "none"}, "notes_on_the_results": {"notes": ["Without the coupling, neither edge is a threefold level that lies clear of the other bands, so no split-off energy is given.", "Spins at the valence edge: the band's two branches lie within 1 meV of each other. The edge is a valley away from the k-points at which time reversal makes them meet, so it has no linear coefficient.", "Spins at the conduction edge: the band's two branches lie within 1 meV of each other. The edge lies 0.096 Å⁻¹ from the zone-boundary point k = (0.5, 0.5, −0.5), where time reversal makes them meet, and 18 meV lower than the band there. That is more than the splitting, so the edge has been moved by something else, and no linear coefficient describes it.", "The remaining notes are on the crystal's structure and ground state.", "Its volume ends 7% smaller than in the measured structure from which it began. The calculation leaves out thermal and zero-point expansion."]}, "run_times": {"this_property": ["r²SCAN single point, 2 runs (64 atoms): 9 s (18 k-points) and 20 s (80 k-points) on 16 vCPUs (AMD EPYC).", "r²SCAN single point with band energies, 2 runs (64 atoms, 18 k-points): 23 s (bands at 47 k-points) and 24 s (bands at 74 k-points) on 16 vCPUs (AMD EPYC).", "r²SCAN+SOC single point with band energies (64 atoms, 18 k-points, with a search for the band edges over many further k-points): 76 s on 16 vCPUs (AMD EPYC).", "Together these used 41 vCPU-minutes."]}}